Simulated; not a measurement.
{"formula": "Tb4FeGa6Ge6", "space_group": "Im-3m", "property": "relaxed structure and formation energy", "method": {"name": "r²SCAN", "program": "our DFT code", "known_error": "On magnetic metals in our tests, it missed measured formation enthalpies by 0.08 eV per atom and volumes by 2% on average. Its competing phases and elements may have used any of our builds. Put on one zero, their energies agreed within 0.13 meV per atom in nine of ten, but about one magnetic run in fifty ended in another state."}, "notes": ["A learned potential took the relaxation's first steps, and DFT finished it. No distortion of lower symmetry was looked for, except any that an order of spins or orbitals brings, so the crystal may be unstable against one.", "The hull is built from a list of measured and predicted phases of these elements, in the same method. Most of those were relaxed by a learned potential and then loosely by DFT, which in a few left the potential's cell as it was.", "The states at the Fermi level are averaged over about 0.1 eV.", "Our list of phases has no other structure of this formula, so none was compared.", "Tb is calculated as trivalent, with its 4f electrons held in the core, so their moment and levels are left out. Its PAW file is pslibrary's, regenerated with an added f projector that was set by agreement with VASP.", "Holding 4f in the core leaves false steps in formation energy from one lanthanide to the next. The energy above the hull mostly cancels these steps. r²SCAN puts the magnetic metals Cr, Fe and Co too low in energy beside many of their compounds, so one that has been made can seem unstable, most of all where that element is among its competing phases. In our tests, the formation energies of CoSb, Co₂P, Zr₂Co, HfCo₂, FeGe, FeSi and Cr₃Si lay about 0.1 to 0.2 eV per atom above measured ones, but those of Pt's alloys with Cr or Fe (CrPt₃, FePt, FePt₃ and Fe₃Pt) lay about as far below. A frozen 4f shell overstates the lanthanides' contraction.", "r²SCAN can give a metal moments that are too large, or that the real one lacks, and can choose the wrong order."], "values": {"formation_energy_eV_per_atom": -0.486, "energy_above_hull_meV_per_atom": 73, "band_gap_eV": 0.0, "states_at_fermi_level_per_eV_per_atom": 0.32, "unenhanced_sommerfeld_coefficient_mJ_per_K2_per_mol_of_atoms": 0.75, "density_g_per_cm3": 8.09, "volume_Å3_per_atom": 18.66, "magnetic_order_without_4f_moments": "antiferromagnetic", "kind_of_order_is_decided_in_this_method": true, "net_moment_without_4f_moments_μB_per_formula_unit": 0.0, "dimensions_of_bonding": 3, "is_polar": false, "nearest_neighbours_Å": {"Fe–Ge": 2.51, "Ga–Ge": 2.8, "Tb–Ga": 3.04}, "neighbours": {"Tb": "6 Ga at 3.04 Å and 6 Ge at 3.06 Å [cuboctahedron]", "Fe": "6 Ge at 2.51 Å [octahedron]", "Ga": "4 Ge at 2.80 Å, 4 Ga at 3.04 Å and 4 Tb at 3.04 Å", "Ge": "1 Fe at 2.51 Å, 4 Ga at 2.80 Å and 4 Tb at 3.06 Å"}, "shortest_distances_of_other_pairs_Å": {"Ge–Ge": 3.54, "Tb–Fe": 3.72}, "lowest_mixture_of_other_formulas": [{"formula": "Tb3Ga4Ge2", "space_group": "C2/m", "share_of_atoms": 0.684, "formation_energy_eV_per_atom": -0.774, "structure_is_from": "Alexandria"}, {"formula": "Ge", "share_of_atoms": 0.201}, {"formula": "TbFe6Ga6", "space_group": "Immm", "share_of_atoms": 0.096, "formation_energy_eV_per_atom": -0.279, "structure_is_from": "the Materials Project"}, {"formula": "Fe3Ga", "space_group": "Pm-3m", "share_of_atoms": 0.02, "formation_energy_eV_per_atom": -0.126, "structure_is_from": "the Materials Project"}], "energy_above_that_mixture_meV_per_atom": 73}, "structure": {"cell": {"a": 8.592}, "sites": [["Tb", "8c", 0.25, 0.25, 0.25], ["Fe", "2a", 0, 0, 0], ["Ga", "12d", 0.25, 0, 0.5], ["Ge", "12e", 0.2916, 0, 0]], "relaxed_in": "r²SCAN", "before_relaxation": {"source": "a calculated one from the Materials Project", "space_group": "Im-3m", "cell": {"a": 8.603}, "sites": [["Tb", "8c", 0.25, 0.25, 0.25], ["Fe", "2a", 0, 0, 0], ["Ga", "12d", 0.25, 0, 0.5], ["Ge", "12e", 0.2879, 0, 0]]}}, "notes_on_the_results": {"notes": ["The formation energy is relative to hcp Tb (taken without spin, though weak 5d moments would lower that metal by about 20 meV per atom in r²SCAN with 4f frozen), ferromagnetic bcc Fe, α-Ga and diamond Ge.", "The relaxed crystal is itself among the listed phases, one from the Materials Project, and the Materials Project or the COD lists a sample in its space group."]}, "run_times": {"relaxation_and_ground_state": ["The learned potential PET-OMat, first guess at the structure, which DFT may not use (17 atoms): 7 s on 4 vCPUs (Intel Xeon).", "Our DFT code, r²SCAN single point, 3 runs (17 atoms): from 11 s (3×3×3 k-mesh, spin-polarised) to 20 s (6×6×6 k-mesh, spin-polarised, light settings) on 4 vCPUs (AMD EPYC), summing to 44 s.", "Our DFT code, r²SCAN single point, 4 runs (spin-polarised): from 15 s (17 atoms, 7×7×7 k-mesh) to 29 s (34 atoms, 108 k-points, light settings) on 16 vCPUs (AMD EPYC), summing to 82 s.", "Our DFT code, r²SCAN relaxation, 2 runs (spin-polarised): 15 s (17 atoms, 5×5×5 k-mesh, 5 steps) and 30 s (34 atoms, 54 k-points, 4 steps) on 16 vCPUs (AMD EPYC).", "Our DFT code, r²SCAN single point with band energies (34 atoms, 128 k-points, bands at 36 k-points, spin-polarised): 55 s on 16 vCPUs (AMD EPYC).", "Together these used 52 vCPU-minutes."]}}